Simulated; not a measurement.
{"case": "Li as an interstitial at the interface of Si on Si₀.₇₅Ge₀.₂₅(001)", "method": "The results below are calculated by density functional theory, and not measured. Each follows the name of its functional. The learned potential PET-MAD relaxed 136 starting structures. From its lowest, the roomiest holes and displacements of the best, r²SCAN in our DFT code (PAW, 500 eV, Gaussian smearing of 0.1 eV) relaxed 27 to 0.02 eV/Å on a shifted 3×3 k-mesh, and gave the listed sites' values on 7×7. The cell keeps the clean superlattice's size. HSE06, also in our DFT code, ran on the whole cell at r²SCAN's structures. Its value is its difference from r²SCAN on 3×3, added to r²SCAN's. Taking that on 2×2 instead moves the energies and shifts that are given by up to 0.01 eV. Band edges are the bulk crystal's in the same functional, placed in the cell by the potential at its atoms. For the lower density, only each region's lowest site, and any undistorted rival of a distorted one, were relaxed again by r²SCAN in a wider cell, with spin where they had it and values on 4×4. The meshes leave a change of under about 0.03 eV between the densities unresolved. A site has spin only where a moment is given. Nothing has spin–orbit coupling.", "check_against_measurements": "Eight partition energies, of B, P and As between Si or Ge and SiGe and of Be and Zn at junctions on GaAs and InP, were compared with values worked out from measured concentrations, after scaling to the measured alloy where that differed. r²SCAN had the preferred side right in all eight and missed them by 0.05 eV (root mean square), and HSE06 by 0.07 eV, against 0.12 eV for guessing no preference. Arsenic was tested only against Ge, and the values on Si are means over two ordered alloys, of which that with 25% Ge gave P no preference. No measurement tested the segregation energies to the interface itself, the shifts, the offsets, any interstitial, any other dopant or host, or any other sort of junction.", "numerical_checks": "In 13 cases at such junctions, r²SCAN single points in VASP came within 0.02 eV of our DFT code's for one segregation energy each and any shift, and a finer k-mesh moved those by up to 0.02 eV. A longer search found no lower site for that energy. In eight more, with Li, Na, Cu, Br, Tl, Pb, Sc and Cd, r²SCAN in VASP came within 0.03 eV.", "limits": "This is one ordered interface at 0 K, with one dopant atom in each cell. It has no steps, dislocations, vacancies, clusters or second phases, which can dominate a real sample, and nothing tests whether so much of the dopant would dissolve.", "interface": "Calculated figures here are r²SCAN's, unless another method is named. The cell is a coherent (001) superlattice of 27 Å of Si₀.₇₅Ge₀.₂₅ and 27 Å of Si, in the diamond structure, at r²SCAN's lattice constant of Si₀.₇₅Ge₀.₂₅ (a = 5.495 Å). The Si is stretched by 0.9% in the plane. The Si₀.₇₅Ge₀.₂₅ is an ordered stand-in for the random alloy, in which every atom has one Ge and three Si neighbours. Its planes come in pairs, alternately of pure Si and half Ge, and it ends at both faces in one plane of pure Si. The atoms and the period were relaxed in r²SCAN from the ideal lattice's sites. No intermixed or stepped interface was tried, and there are no dislocations.", "definitions": "The segregation energy is that of the cell with Li on the lowest site found at the interface, less that with it on the lowest found in one side's interior, both as an interstitial. It is negative where the dopant prefers the interface, which reaches from about 2.8 Å under the boundary to 2.7 Å over it. The boundary is the height at which Si₀.₇₅Ge₀.₂₅, below, meets Si. The energies in sites count from that lowest site at the interface. Every cell is neutral and has one dopant, so in an interior too the dopants form a sheet. Its carriers can pass to the other side, 1 to 2 nm away, so that reference isn't a bulk crystal's at a set Fermi level. The shift is the rise that the dopant gives to the bands of Si against those of Si₀.₇₅Ge₀.₂₅, from the electrostatic potential at each side's deep atoms, followed along its slope to the boundary. Only one of the cell's two interfaces is doped. An offset is the edge of Si less that of Si₀.₇₅Ge₀.₂₅. Li was also tried in place of Ge or Si, with DFT only where the potential put that near the lowest. Sites that replace different atoms are compared at the chemical potentials that the crystals Si₃Ge and Si set.", "warnings": ["The alloy is one ordered arrangement. In r²SCAN two such alloys on Si departed from a steady trend with Ge by about 0.1 eV in the conduction offset and 0.06 eV in donors' energies, so smaller values needn't have a random alloy's sign."], "dopant_density_in_1e14_per_cm2": 1.66, "segregation_energy_eV": {"from the interior of Si₀.₇₅Ge₀.₂₅": {"r2SCAN": 0.0, "HSE06": 0.01}, "from the interior of Si": {"r2SCAN": -0.05, "HSE06": -0.06}}, "band_offset_shift_eV": {"r2SCAN": null, "HSE06": null}, "lowest_site_at_the_interface": {"relaxed_in": "r2SCAN", "place": "the interface", "sort": "as an interstitial", "height_over_the_boundary_A": -2.1, "neighbours": "3 Ge at 2.45 to 2.78 Å and 7 Si at 2.46 to 2.79 Å"}, "partition_energy_eV": {"inside Si less inside Si₀.₇₅Ge₀.₂₅": {"r2SCAN": 0.06, "HSE06": 0.06}}, "band_offsets_eV": {"r2SCAN": {"clean": {"valence": -0.06, "conduction": -0.06}}, "HSE06": {"clean": {"valence": -0.09, "conduction": -0.06}}}, "at_a_lower_density_in_r2SCAN": {"dopant_density_in_1e14_per_cm2": 0.83, "segregation_energy_eV": {"from the interior of Si₀.₇₅Ge₀.₂₅": 0.0, "from the interior of Si": -0.03}, "band_offset_shift_eV": null, "neighbours_at_the_interface": "3 Ge at 2.46 to 2.78 Å and 7 Si at 2.47 to 2.78 Å"}, "sites": [{"relaxed_in": "r2SCAN", "place": "the interior of Si₀.₇₅Ge₀.₂₅", "sort": "as an interstitial", "height_over_the_boundary_A": -15.8, "neighbours": "3 Ge at 2.46 to 2.80 Å and 7 Si at 2.47 to 2.78 Å", "counts_as_the_interface": false, "energy_eV": {"r2SCAN": 0.0, "HSE06": -0.01}}, {"relaxed_in": "r2SCAN", "place": "the interior of Si₀.₇₅Ge₀.₂₅", "sort": "as an interstitial", "height_over_the_boundary_A": -13.1, "neighbours": "3 Ge at 2.46 to 2.77 Å and 7 Si at 2.47 to 2.79 Å", "counts_as_the_interface": false, "energy_eV": {"r2SCAN": 0.0}}, {"relaxed_in": "r2SCAN", "place": "the interface", "sort": "as an interstitial", "height_over_the_boundary_A": -2.1, "neighbours": "3 Ge at 2.45 to 2.78 Å and 7 Si at 2.46 to 2.79 Å", "counts_as_the_interface": true, "energy_eV": {"r2SCAN": 0.0, "HSE06": 0.0}, "band_offset_shift_eV": {"r2SCAN": null, "HSE06": null}}, {"relaxed_in": "r2SCAN", "place": "the interface", "sort": "as an interstitial", "height_over_the_boundary_A": -0.7, "neighbours": "2 Ge at 2.45 to 2.77 Å and 8 Si at 2.46 to 2.78 Å", "counts_as_the_interface": true, "energy_eV": {"r2SCAN": 0.01, "HSE06": 0.02}, "band_offset_shift_eV": {"r2SCAN": null, "HSE06": null}}, {"relaxed_in": "r2SCAN", "place": "the interface", "sort": "as an interstitial", "height_over_the_boundary_A": 0.6, "neighbours": "9 Si at 2.45 to 2.77 Å and 1 Ge at 2.74 Å", "counts_as_the_interface": true, "energy_eV": {"r2SCAN": 0.04}, "band_offset_shift_eV": {"r2SCAN": null}}, {"relaxed_in": "r2SCAN", "place": "the interface", "sort": "as an interstitial", "height_over_the_boundary_A": 2.0, "neighbours": "10 Si at 2.44 to 2.77 Å", "counts_as_the_interface": true, "energy_eV": {"r2SCAN": 0.06}, "band_offset_shift_eV": {"r2SCAN": null}}, {"relaxed_in": "r2SCAN", "place": "the interior of Si", "sort": "as an interstitial", "height_over_the_boundary_A": 14.2, "neighbours": "10 Si at 2.44 to 2.77 Å", "counts_as_the_interface": false, "energy_eV": {"r2SCAN": 0.05, "HSE06": 0.06}}], "change_in_an_electrons_potential_energy": {"about": "In r²SCAN, with the dopant on that lowest site: the median over the other atoms in slices of 4 Å, against the deep atoms of Si₀.₇₅Ge₀.₂₅.", "height_over_the_boundary_A": [-25, -22, -19, -14, -10, -6, -2, 2, 6, 10, 14, 18, 22, 26], "eV": [0.08, 0.07, 0.06, 0.02, -0.05, -0.21, -0.4, -0.18, -0.02, 0.05, 0.08, 0.09, 0.09, 0.09]}, "why_null": ["For r²SCAN's shift, HSE06's shift, the lower density's shift and a shift in sites: the doped cell has a partly filled band or bent bands, so that the shift depends on where it's read."], "structures": {"about": "Cartesian positions in Å, both relaxed in r²SCAN. The doped one has the lowest site at the interface, and began from PET-MAD's relaxed structure. Atoms count from 1.", "cell": [[7.7711, 0.0, 0.0], [0.0, 7.7711, 0.0], [0.0, 0.0, 54.504]], "boundary_z": 27.49, "clean": ["Si 3.889 1.916 0.688", "Si 0.004 5.802 0.689", "Si 3.889 5.855 0.688", "Si 0.003 1.969 0.688", "Ge -0.028 0.000 2.053", "Ge 3.858 3.886 2.053", "Si 3.914 0.000 2.068", "Si 0.029 3.886 2.067", "Ge 1.962 0.000 3.456", "Ge 5.848 3.885 3.457", "Si 5.813 0.000 3.469", "Si 1.928 3.885 3.469", "Si 1.944 1.959 4.836", "Si 5.830 5.844 4.836", "Si 1.944 5.811 4.836", "Si 5.830 1.926 4.836", "Si 3.887 1.922 6.182", "Si 0.001 5.807 6.182", "Si 3.887 5.848 6.182", "Si 0.001 1.963 6.182", "Ge -0.022 -0.001 7.554", "Ge 3.863 3.885 7.553", "Si 3.906 0.000 7.556", "Si 0.021 3.885 7.557", "Ge 1.964 0.000 8.957", "Ge 5.849 3.885 8.956", "Si 5.809 -0.001 8.958", "Si 1.924 3.885 8.958", "Si 1.942 1.961 10.330", "Si 5.828 5.847 10.330", "Si 1.942 5.809 10.330", "Si 5.828 1.923 10.330", "Si 3.885 1.923 11.676", "Si -0.001 5.808 11.676", "Si 3.885 5.848 11.676", "Si -0.001 1.962 11.676", "Ge -0.023 -0.001 13.049", "Ge 3.862 3.885 13.049", "Si 3.903 0.000 13.050", "Si 0.018 3.885 13.050", "Ge 1.962 0.001 14.452", "Ge 5.848 3.886 14.452", "Si 5.807 0.000 14.451", "Si 1.921 3.886 14.451", "Si 1.941 1.963 15.825", "Si 5.825 5.848 15.825", "Si 1.940 5.809 15.825", "Si 5.826 1.924 15.824", "Si 3.883 1.924 17.171", "Si -0.003 5.810 17.170", "Si 3.883 5.848 17.171", "Si -0.003 1.963 17.170", "Ge -0.023 0.000 18.544", "Ge 3.862 3.886 18.544", "Si 3.902 0.001 18.543", "Si 0.016 3.886 18.543", "Ge 1.963 0.001 19.948", "Ge 5.847 3.886 19.947", "Si 5.805 0.001 19.944", "Si 1.919 3.886 19.944", "Si 1.940 1.965 21.319", "Si 5.826 5.849 21.319", "Si 1.940 5.808 21.319", "Si 5.825 1.923 21.319", "Si 3.882 1.927 22.665", "Si -0.003 5.813 22.665", "Si 3.882 5.846 22.665", "Si -0.003 1.960 22.665", "Ge -0.020 0.001 24.044", "Ge 3.865 3.887 24.044", "Si 3.900 0.001 24.032", "Si 0.014 3.886 24.032", "Ge 1.969 0.000 25.447", "Ge 5.855 3.885 25.448", "Si 5.799 0.000 25.433", "Si 1.913 3.886 25.433", "Si 1.939 1.969 26.813", "Si 5.825 5.856 26.812", "Si 1.939 5.802 26.813", "Si 5.825 1.916 26.813", "Si 3.882 1.950 28.161", "Si -0.003 5.835 28.162", "Si 3.882 5.821 28.161", "Si -0.003 1.936 28.161", "Si 0.005 0.000 29.520", "Si 3.891 3.885 29.520", "Si 3.876 0.000 29.507", "Si -0.009 3.886 29.508", "Si 1.943 0.000 30.871", "Si 5.829 3.885 30.871", "Si 5.824 0.000 30.859", "Si 1.938 3.885 30.859", "Si 1.941 1.946 32.217", "Si 5.827 5.831 32.217", "Si 1.941 5.825 32.217", "Si 5.827 1.940 32.217", "Si 3.884 1.944 33.569", "Si -0.001 5.829 33.568", "Si 3.884 5.827 33.568", "Si -0.002 1.942 33.569", "Si 0.000 0.000 34.921", "Si 3.885 3.886 34.921", "Si 3.883 0.000 34.919", "Si -0.002 3.886 34.919", "Si 1.942 0.000 36.273", "Si 5.828 3.885 36.273", "Si 5.827 0.000 36.271", "Si 1.941 3.885 36.271", "Si 1.942 1.943 37.624", "Si 5.827 5.829 37.623", "Si 1.942 5.828 37.623", "Si 5.827 1.942 37.623", "Si 3.885 1.943 38.975", "Si -0.001 5.828 38.975", "Si 3.885 5.828 38.975", "Si -0.001 1.943 38.975", "Si 0.000 0.000 40.326", "Si 3.885 3.885 40.327", "Si 3.885 0.000 40.327", "Si -0.001 3.886 40.327", "Si 1.942 0.000 41.678", "Si 5.828 3.886 41.678", "Si 5.828 0.000 41.678", "Si 1.943 3.886 41.678", "Si 1.943 1.943 43.030", "Si 5.828 5.828 43.030", "Si 1.943 5.829 43.030", "Si 5.828 1.943 43.030", "Si 3.886 1.943 44.381", "Si 0.000 5.828 44.381", "Si 3.886 5.829 44.381", "Si 0.000 1.943 44.382", "Si 0.000 0.000 45.732", "Si 3.886 3.886 45.732", "Si 3.886 0.000 45.734", "Si 0.001 3.886 45.734", "Si 1.942 0.001 47.084", "Si 5.828 3.886 47.084", "Si 5.830 0.001 47.085", "Si 1.945 3.886 47.086", "Si 1.944 1.942 48.437", "Si 5.829 5.828 48.436", "Si 1.944 5.830 48.436", "Si 5.829 1.944 48.436", "Si 3.887 1.941 49.788", "Si 0.001 5.826 49.788", "Si 3.887 5.831 49.788", "Si 0.001 1.946 49.788", "Si -0.001 0.001 51.133", "Si 3.885 3.886 51.133", "Si 3.890 0.000 51.146", "Si 0.004 3.886 51.146", "Si 1.938 0.000 52.485", "Si 5.823 3.886 52.485", "Si 5.837 0.000 52.498", "Si 1.952 3.886 52.497", "Si 1.946 1.936 53.843", "Si 5.832 5.821 53.844", "Si 1.946 5.836 53.843", "Si 5.831 1.950 53.844"], "doped": ["Si 3.869 1.958 0.741", "Si -0.017 5.843 0.741", "Si 3.869 5.897 0.741", "Si -0.017 2.011 0.741", "Ge -0.047 0.041 2.103", "Ge 3.839 3.927 2.103", "Si 3.895 0.041 2.118", "Si 0.009 3.927 2.118", "Ge 1.943 0.041 3.504", "Ge 5.829 3.927 3.504", "Si 5.794 0.041 3.517", "Si 1.909 3.927 3.517", "Si 1.926 2.000 4.881", "Si 5.811 5.886 4.882", "Si 1.926 5.853 4.882", "Si 5.811 1.968 4.881", "Si 3.869 1.963 6.225", "Si -0.017 5.849 6.225", "Si 3.869 5.890 6.225", "Si -0.017 2.005 6.225", "Ge -0.040 0.041 7.594", "Ge 3.846 3.927 7.594", "Si 3.889 0.041 7.598", "Si 0.004 3.927 7.597", "Ge 1.946 0.041 8.995", "Ge 5.832 3.927 8.995", "Si 5.792 0.041 8.996", "Si 1.906 3.927 8.996", "Si 1.925 2.003 10.367", "Si 5.811 5.888 10.366", "Si 1.925 5.851 10.366", "Si 5.811 1.965 10.367", "Si 3.868 1.964 11.711", "Si -0.018 5.850 11.710", "Si 3.868 5.890 11.709", "Si -0.018 2.004 11.711", "Ge -0.040 0.041 13.080", "Ge 3.845 3.928 13.079", "Si 3.888 0.040 13.081", "Si 0.002 3.927 13.082", "Ge 1.947 0.040 14.481", "Ge 5.830 3.927 14.481", "Si 5.790 0.041 14.481", "Si 1.905 3.928 14.481", "Si 1.926 2.003 15.851", "Si 5.809 5.889 15.854", "Si 1.924 5.850 15.854", "Si 5.808 1.965 15.851", "Si 3.866 1.964 17.196", "Si -0.019 5.849 17.197", "Si 3.867 5.889 17.197", "Si -0.019 2.004 17.189", "Ge -0.043 0.046 18.561", "Ge 3.843 3.926 18.567", "Si 3.887 0.041 18.568", "Si 0.002 3.922 18.563", "Ge 1.943 0.046 19.968", "Ge 5.834 3.920 19.968", "Si 5.789 0.046 19.966", "Si 1.900 3.921 19.967", "Si 1.915 2.004 21.349", "Si 5.832 5.890 21.328", "Si 1.898 5.848 21.329", "Si 5.814 1.962 21.349", "Si 3.865 1.964 22.681", "Si -0.021 5.849 22.705", "Si 3.866 5.897 22.622", "Si -0.021 2.004 22.696", "Ge -0.044 0.047 24.073", "Ge 3.840 3.991 24.038", "Si 3.886 -0.010 24.037", "Si -0.002 3.921 24.066", "Ge 1.933 0.024 25.505", "Ge 5.853 3.939 25.508", "Si 5.793 0.024 25.492", "Si 1.876 3.940 25.494", "Si 1.865 2.014 26.920", "Si 5.799 5.897 26.893", "Si 1.923 5.839 26.893", "Si 5.859 1.949 26.922", "Si 3.862 1.988 28.251", "Si -0.024 5.876 28.232", "Si 3.861 5.862 28.238", "Si -0.023 1.979 28.308", "Si -0.017 0.019 29.623", "Si 3.868 3.932 29.602", "Si 3.855 0.033 29.591", "Si -0.030 3.950 29.611", "Si 1.927 0.038 30.964", "Si 5.801 3.928 30.964", "Si 5.796 0.039 30.951", "Si 1.922 3.927 30.952", "Si 1.919 1.985 32.305", "Si 5.800 5.872 32.308", "Si 1.923 5.866 32.309", "Si 5.803 1.981 32.304", "Si 3.861 1.985 33.655", "Si -0.024 5.869 33.653", "Si 3.862 5.868 33.661", "Si -0.024 1.982 33.653", "Si -0.024 0.040 35.005", "Si 3.862 3.925 35.008", "Si 3.860 0.042 35.007", "Si -0.025 3.926 35.003", "Si 1.918 0.042 36.356", "Si 5.805 3.926 36.356", "Si 5.804 0.041 36.354", "Si 1.918 3.926 36.354", "Si 1.917 1.984 37.705", "Si 5.804 5.870 37.704", "Si 1.918 5.869 37.704", "Si 5.805 1.983 37.705", "Si 3.861 1.984 39.053", "Si -0.024 5.870 39.054", "Si 3.861 5.870 39.053", "Si -0.024 1.984 39.055", "Si -0.024 0.041 40.404", "Si 3.861 3.927 40.403", "Si 3.861 0.041 40.403", "Si -0.024 3.927 40.404", "Si 1.919 0.042 41.753", "Si 5.804 3.928 41.753", "Si 5.804 0.042 41.753", "Si 1.919 3.927 41.753", "Si 1.919 1.985 43.102", "Si 5.805 5.870 43.102", "Si 1.919 5.870 43.102", "Si 5.805 1.985 43.102", "Si 3.862 1.985 44.452", "Si -0.023 5.870 44.452", "Si 3.862 5.871 44.452", "Si -0.023 1.985 44.451", "Si -0.023 0.042 45.800", "Si 3.863 3.928 45.800", "Si 3.864 0.042 45.802", "Si -0.022 3.928 45.802", "Si 1.920 0.042 47.150", "Si 5.805 3.928 47.150", "Si 5.807 0.042 47.151", "Si 1.922 3.928 47.151", "Si 1.922 1.984 48.500", "Si 5.808 5.869 48.500", "Si 1.922 5.871 48.500", "Si 5.808 1.986 48.500", "Si 3.865 1.982 49.849", "Si -0.020 5.868 49.849", "Si 3.865 5.873 49.849", "Si -0.020 1.987 49.849", "Si -0.022 0.042 51.193", "Si 3.864 3.928 51.193", "Si 3.869 0.042 51.205", "Si -0.016 3.927 51.205", "Si 1.917 0.042 52.542", "Si 5.802 3.927 52.542", "Si 5.817 0.042 52.554", "Si 1.931 3.927 52.554", "Si 1.926 1.977 53.898", "Si 5.811 5.863 53.898", "Si 1.926 5.877 53.898", "Si 5.811 1.992 53.898", "Li 3.866 2.000 25.475"]}, "run_times": ["r²SCAN relaxation in our DFT code, 32 runs (160 to 321 atoms): 90 to 357 s each on 16 vCPUs (AMD EPYC, Intel Xeon).", "search of the dopant's sites with the learned potential PET-MAD (160 atoms): 508 s on 16 vCPUs (AMD EPYC).", "r²SCAN single point in our DFT code, 23 runs (160 to 161 atoms): 34 to 361 s each on 16 vCPUs (AMD EPYC, Intel Xeon).", "HSE06 single point in our DFT code, 5 runs (160 to 161 atoms): 128 to 233 s each on 32 vCPUs (AMD EPYC, Intel Xeon).", "HSE06 single point in our DFT code, 5 runs (160 to 161 atoms): 116 to 143 s each on 16 vCPUs (AMD EPYC, Intel Xeon).", "r²SCAN single point in our DFT code, 4 runs (320 to 321 atoms): 146 to 330 s each on 32 vCPUs (AMD EPYC).", "r²SCAN band edges of a bulk crystal in our DFT code, 4 runs (2 to 8 atoms): 5 to 10 s each on 16 vCPUs (AMD EPYC).", "HSE06 band edges of a bulk crystal in our DFT code, 2 runs (2 to 8 atoms): 11 to 12 s each on 16 vCPUs (AMD EPYC)."]}